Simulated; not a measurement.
{"formula": "YCrIrO6", "space_group": "P-31c", "property": "relaxed structure and formation energy", "method": {"name": "r²SCAN+U (U = 1 eV on Cr)", "program": "our DFT code", "known_error": "On oxides and halides with a U in our tests, it missed measured formation enthalpies by 0.03 eV per atom and volumes by 1% on average. Its competing phases and elements may have used any of our builds. Put on one zero, their energies agreed within 0.13 meV per atom in nine of ten, but about one magnetic run in fifty ended in another state."}, "notes": ["A learned potential took the relaxation's first steps, and DFT finished it. No distortion of lower symmetry was looked for, except any that an order of spins or orbitals brings, so the crystal may be unstable against one.", "The values with spin–orbit coupling rest on a further run, with no atom moved and the spins started along c. All the others leave it out. In our tests on six compounds, our DFT code and VASP differed by 0.01 eV per atom on average in the coupling's effect on the formation energy.", "The hull is built from a list of measured and predicted phases of these elements, in the same method. Most of those were relaxed by a learned potential and then loosely by DFT, which in a few left the potential's cell as it was.", "The energies of the metals with a U, and of O₂, F₂ and Cl₂, each have a shift that is fitted to measured formation enthalpies.", "The formation energy is relative to hcp Y (ferromagnetic in r²SCAN, unlike the real metal; the moments lower that metal by about 40 meV per Y atom), Cr's fitted energy, fcc Ir and O₂'s fitted energy.", "Our list of phases has no other structure of this formula, so none was compared.", "The magnetic orders were compared without spin–orbit coupling, which is strong on Ir, and can change which is lowest.", "r²SCAN+U can choose the wrong magnetic order, or give one to a crystal that really has none."], "caution": "Some of these results are doubtful; see the notes after them.", "values": {"formation_energy_eV_per_atom": -2.167, "energy_above_hull_meV_per_atom": 46, "band_gap_eV": 0.54, "gap_is_direct": false, "least_direct_gap_eV": 0.75, "density_g_per_cm3": 6.57, "volume_Å3_per_atom": 12.04, "magnetic_order": "antiferromagnetic", "kind_of_order_is_decided_in_this_method": true, "net_moment_μB_per_formula_unit": 0.0, "formation_energy_with_spin_orbit_eV_per_atom": -2.178, "band_gap_with_spin_orbit_eV": 0.57, "dimensions_of_bonding": 3, "is_polar": false, "nearest_neighbours_Å": {"Ir–O": 1.93, "Cr–O": 1.95, "Y–O": 2.29}, "neighbours": {"Y": "6 O at 2.29 Å [YO₆ octahedron]", "Cr": "6 O at 1.95 Å [CrO₆ octahedron, angles 81 to 93°]", "Ir": "6 O at 1.93 Å [IrO₆ octahedron, angles 82 to 93°]", "O": "1 Ir at 1.93 Å, 1 Cr at 1.95 Å (Ir–O–Cr 98°) and 1 Y at 2.29 Å"}, "shortest_distances_of_other_pairs_Å": {"Cr–Ir": 2.93, "Y–Cr": 3.81, "Y–Ir": 3.81}, "lowest_mixture_of_other_formulas": [{"formula": "CrIr2O6", "space_group": "P4_2/mnm", "share_of_atoms": 0.3, "formation_energy_eV_per_atom": -1.424, "structure_is_from": "our own calculations"}, {"formula": "YCrO4", "space_group": "I4_1/amd", "share_of_atoms": 0.267, "formation_energy_eV_per_atom": -2.792, "structure_is_from": "the Materials Project"}, {"formula": "Y2Ir2O7", "space_group": "Fd-3m", "share_of_atoms": 0.244, "formation_energy_eV_per_atom": -2.398, "structure_is_from": "the Materials Project"}, {"formula": "Y2Cr3O12", "space_group": "Pba2", "share_of_atoms": 0.189, "formation_energy_eV_per_atom": -2.413, "structure_is_by_analogy": true}], "energy_above_that_mixture_meV_per_atom": 46}, "structure": {"cell": {"a": 5.083, "c": 9.688}, "sites": [["Y", "2b", 0, 0, 0], ["Cr", "2c", "1/3", "2/3", 0.25], ["Ir", "2d", "2/3", "1/3", 0.25], ["O", "12i", 0.0027, 0.3631, 0.6405]], "relaxed_in": "r²SCAN+U (U = 1 eV on Cr)", "before_relaxation": {"source": "a calculated one from the Open Quantum Materials Database", "space_group": "P-31c", "cell": {"a": 5.135, "c": 9.608}, "sites": [["Y", "2b", 0, 0, 0], ["Cr", "2c", "1/3", "2/3", 0.25], ["Ir", "2d", "2/3", "1/3", 0.25], ["O", "12i", 0.0074, 0.3612, 0.6386]]}}, "notes_on_the_results": {"notes": ["Through its 6 O, Y shares corners with 6 Cr and 6 Ir. Through its 6 O, Cr shares edges with 3 Ir, and corners with 6 Y. Through its 6 O, Ir shares edges with 3 Cr, and corners with 6 Y.", "Occupations of the d shells' natural orbitals, out of 1 for each spin, with U = 1 eV on Cr: Cr, majority 0.93, 0.92 × 2, 0.34 × 2 and minority 0.26 × 2, 0.11 × 2, 0.10.", "The band gap is indirect, from a point near k = (0.67, −0.33, 0.04) to Γ. The least direct gap lies at a point near k = (0.61, −0.21, 0.05). Here k is in the reciprocal axes of the conventional cell.", "The crystal has moments on Ir, which has no U, and in our tests on such compounds the gap in r²SCAN+U was typically a third of HSE06's."]}, "run_times": {"relaxation_and_ground_state": ["The learned potential PET-OMat, first guess at the structure, which DFT may not use (18 atoms): 13 s on 4 vCPUs (AMD EPYC).", "Our DFT code, r²SCAN+U single point, 9 runs (18 atoms): from 15 s (48 k-points, spin-polarised) to 55 s (150 k-points, spin-polarised, light settings) on 4 vCPUs, summing to 4.4 min.", "Our DFT code, r²SCAN+U single point, 13 runs (spin-polarised): from 13 s (18 atoms, 192 k-points, light settings) to 57 s (36 atoms, 96 k-points, light settings) on 16 vCPUs (AMD EPYC), summing to 6.5 min.", "Our DFT code, r²SCAN+U search for the lowest filling of the orbitals (18 atoms, 12 k-points, spin-polarised, light settings): 32 s on 4 vCPUs (AMD EPYC).", "Our DFT code, r²SCAN+U relaxation, 5 runs: from 16 s (18 atoms, 108 k-points, spin-polarised, 6 steps) to 33 s (36 atoms, 48 k-points, spin-polarised, 6 steps) on 16 vCPUs (AMD EPYC), summing to 1.9 min.", "Our DFT code, r²SCAN+U single point with band energies, 3 runs (18 atoms, 256 k-points, spin-polarised): from 22 s (bands at 31 k-points) to 43 s (bands at 73 k-points) on 16 vCPUs (AMD EPYC), summing to 88 s.", "Our DFT code, r²SCAN+U single point with band energies (18 atoms, 75 k-points, bands at 11 k-points, spin-polarised): 31 s on 4 vCPUs (AMD EPYC).", "Our DFT code, r²SCAN+U+SOC single point with band energies (18 atoms, 75 k-points, bands at 11 k-points): 79 s on 16 vCPUs (AMD EPYC).", "Together these used 3.4 vCPU-hours."]}}